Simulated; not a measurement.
{"material": "rutile TiO₂ with 2 Sc for Ti and 1 O vacancy in 12 formula units, in the lowest arrangement found, stress-free", "wanted": "its energy against competing phases", "series": ["rutile TiO₂ with 2 M for Ti and 1 O vacancy in 12 formula units, in the lowest arrangement found, stress-free: M changes", "rutile TiO₂ with n times 2 Sc for Ti and 1 O vacancy, in the lowest arrangement found, stress-free: the share changes"], "method": "Plane-wave PAW DFT in VASP 6.6.1 (a patched build, r10 and r13), at 0 K and without spin, in a neutral periodic cell, Ti₁₀Sc₂O₂₃. It has a cutoff of 600 eV, mostly the GW potentials, a correction for Pulay stress, and 8 k-points, moved a quarter of a step off Γ. The learned potential PET-MAD relaxed all 38 distinct arrangements of the added and missing atoms. It then searched for distortions from 212 shaken starts, and PBEsol relaxed its lowest 6 minima and went on from the lowest. The arrangements had two searches, of which the second and longer favoured symmetric ones, and replaced the first only if PBEsol put it 3 meV per formula unit lower. As the cell repeats, its added Sc atoms form endless sheets of sites under 4.7 Å apart. Each functional relaxed the atoms and the lattice itself, and went on downhill wherever a vibration at Γ was unstable, alone or with a strain, whose stiffness was taken from the learned potential. So only distortions with this cell's period were tried. Each other phase has its own search and relaxations, in a cell and on a k-mesh of its own. The α-PbO₂-type cell had no test of its vibrations in DFT. PBEsol had put another form of the anatase cell, with 1.5% less volume, within 1 meV per formula unit of its own, so r²SCAN+rVV10 and the LDA then relaxed it too. Since the functionals then had different forms of the anatase cell, PBEsol relaxed another functional's form too. That gave no minimum of this phase over 0.5 meV per formula unit below the one that each functional already had, which may be such a form itself. Each functional's values are for the lowest minimum of this phase that it reached, to within 0.5 meV per formula unit, and any force constants that it takes from PBEsol are for PBEsol's own relaxation of that form or of its start. HSE06's energies are for the r²SCAN+rVV10 structures, as PBEsol's on a fine k-mesh plus the hybrid's change from it on a coarse one. For the anatase cell it has the lower of two: on the form that r²SCAN+rVV10 kept, and on that functional's relaxation of the one that PBEsol had chosen.", "definitions": "A formula unit is that of the undoped host, TiO₂, with its share of any added or missing atoms. Energies have no zero-point or thermal part, and no surfaces. A cell's framework is the bonds of the cations on Ti's sites, up to 1.3 times each one's mean length. The cell counts as its phase while it keeps most of the ideal framework's bonds, gains few others, and keeps roughly its shape, so it may be tilted, distorted, or rebuilt around a dopant. Coordinations are Hoppe's effective ones.", "known_errors": ["Against measurements, where the first method is judged by marks that were set beforehand.", "The enthalpy from undoped rutile to anatase, brookite and α-PbO₂-type TiO₂, in r²SCAN+rVV10, PBEsol, the LDA and HSE06: 3 changes are off by 169%, 287%, 240% and 305% of their mean size (mark 50%); the sign is right in 0, 0, 0 and 0 of 3 (mark 100%). That misses.", "Every method here puts undoped anatase, brookite and α-PbO₂-type TiO₂ below rutile, though all three are measured to lie above it.", "In four cases, finer k-meshes moved these energies by up to 1.5 meV per formula unit (6% of that difference), and HSE06's by up to 4 meV (1% of that one).", "A doped cell is one arrangement, and not an average over them. So the arrangement, and the cell's shape, can decide the sign of a change, and of a trend with the share.", "The learned potential slightly favours polar forms. Of the first 135 cells that were searched again from another seed, two ended lower, by 1 and 4 meV per formula unit. "], "doubts": ["Some of these results are doubtful; see the notes after them."], "the anatase phase's energy over the rutile one's, in meV per formula unit": {"r²SCAN+rVV10": -23.1, "PBEsol": -76.4, "LDA": -51.9, "HSE06": -108.4, "methods_agree_on_the_sign": "yes"}, "the α-PbO₂-type phase's energy over the rutile one's, in meV per formula unit": {"r²SCAN+rVV10": -30.2, "PBEsol": -24.2, "LDA": -34.2, "HSE06": -9.8, "methods_agree_on_the_sign": "yes"}, "changes": {"from": "rutile TiO₂, stress-free", "the anatase phase's energy over the rutile one's, in meV per formula unit": {"r²SCAN+rVV10": -18.8, "PBEsol": -13.6, "LDA": -17.3, "HSE06": -17.1, "methods_agree_on_the_sign": "yes"}, "the α-PbO₂-type phase's energy over the rutile one's, in meV per formula unit": {"r²SCAN+rVV10": -3.6, "PBEsol": -1.8, "LDA": -5.7, "HSE06": -3.6, "methods_agree_on_the_sign": "yes"}}, "each_phase_in_r²SCAN+rVV10": {"rutile": {"space_group": "Pm", "a_b_c_A": [4.618, 4.618, 3.025], "volume_per_formula_unit_A3": 32.22, "mean_bond_A_and_coordination": {"Sc": [2.094, 6.0], "Ti": [1.927, 5.4]}, "framework's_bonds": {"ideal": 69, "lost": 0, "new": 0}, "largest_shift_from_an_ideal_site_A": 0.37, "HSE06_gap_eV": 3.49}, "anatase": {"space_group": "Cm", "a_b_c_A": [3.777, 3.793, 9.829], "volume_per_formula_unit_A3": 35.2, "mean_bond_A_and_coordination": {"Ti": [1.928, 5.6], "Sc": [2.073, 5.7]}, "framework's_bonds": {"ideal": 69, "lost": 0, "new": 0}, "largest_shift_from_an_ideal_site_A": 0.43, "HSE06_gap_eV": 4.2}, "α-PbO₂-type": {"space_group": "P1", "a_b_c_A": [4.599, 5.522, 4.962], "volume_per_formula_unit_A3": 31.49, "mean_bond_A_and_coordination": {"Ti": [1.923, 5.2], "Sc": [2.099, 5.8]}, "framework's_bonds": {"ideal": 69, "lost": 0, "new": 0}, "largest_shift_from_an_ideal_site_A": 0.43, "HSE06_gap_eV": 4.29}}, "notes_on_the_results": {"doubts": ["The anatase cell ends in another form in PBEsol than in r²SCAN+rVV10 and the LDA, so their values are for different structures, in which some distances differ by about 1.0 Å or more, even at one volume.", "HSE06's energy for the anatase cell isn't for the form that r²SCAN+rVV10 kept, but for another of that functional's relaxed forms, which HSE06 puts 5 meV per formula unit lower."]}, "run_times": ["a search with the learned potential PET-MAD, 3 runs (35 atoms): 182 to 333 s each on 16 vCPUs (AMD EPYC, Intel Xeon).", "a search with the learned potential PET-MAD, 3 runs (35 atoms): 190 to 454 s each on 32 vCPUs (AMD EPYC, Intel Xeon).", "PBEsol relaxation in VASP, 22 runs (35 atoms): 183 to 1,135 s each on 32 vCPUs (AMD EPYC, Intel Xeon).", "PBEsol forces on displaced atoms in VASP, 33 runs (35 atoms): 1,028 to 6,308 s each on 32 vCPUs (AMD EPYC, Intel Xeon).", "r²SCAN+rVV10 relaxation in VASP, 6 runs (35 atoms): 885 to 1,362 s each on 32 vCPUs (AMD EPYC, Intel Xeon).", "PBEsol permittivity and Born charges by perturbation theory in VASP, 4 runs (35 atoms): 1,083 to 3,751 s each on 32 vCPUs (AMD EPYC, Intel Xeon).", "r²SCAN+rVV10 forces on displaced atoms in VASP, 30 runs (35 atoms): 647 to 2,027 s each on 32 vCPUs (AMD EPYC, Intel Xeon).", "LDA relaxation in VASP, 5 runs (35 atoms): 430 to 1,015 s each on 32 vCPUs (AMD EPYC).", "LDA forces on displaced atoms in VASP, 15 runs (35 atoms): 304 to 1,994 s each on 32 vCPUs (AMD EPYC, Intel Xeon).", "r²SCAN+rVV10 relaxation under constant forces in VASP, 8 runs (35 atoms): 540 to 1,733 s each on 32 vCPUs (AMD EPYC, Intel Xeon).", "r²SCAN+rVV10 levels on a fine mesh in VASP (35 atoms): 440 s on 32 vCPUs (Intel Xeon).", "PBEsol relaxation under constant forces in VASP, 2 runs (35 atoms): 232 to 929 s each on 32 vCPUs (Intel Xeon).", "PBEsol levels on a fine mesh in VASP, 5 runs (35 atoms): 292 to 680 s each on 32 vCPUs (AMD EPYC, Intel Xeon).", "LDA permittivity and Born charges by perturbation theory in VASP (35 atoms): 1,027 s on 32 vCPUs (AMD EPYC).", "LDA relaxation under constant forces in VASP, 2 runs (35 atoms): 243 to 1,138 s each on 32 vCPUs (AMD EPYC, Intel Xeon).", "LDA levels on a fine mesh in VASP (35 atoms): 242 s on 32 vCPUs (Intel Xeon).", "HSE06 single point in VASP, 4 runs (35 atoms): 717 to 1,404 s each on 32 vCPUs (AMD EPYC, Intel Xeon).", "dielectric-dependent hybrid single point in VASP (35 atoms): 1,153 s on 32 vCPUs (AMD EPYC)."]}